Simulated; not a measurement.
{"formula": "MgMn3Rh4", "space_group": "Pmmm", "property": "relaxed structure and formation energy", "method": {"name": "r²SCAN", "program": "dft", "known_error": "On magnetic metals in our tests, it missed measured formation enthalpies by 0.08 eV per atom and volumes by 2% on average. Its competing phases and elements may have used any of our builds. Put on one zero, their energies agreed within 0.13 meV per atom in nine of ten, but about one magnetic run in fifty ended in another state."}, "notes": ["A learned potential took the relaxation's first steps, and DFT finished it. No distortion of lower symmetry was looked for, except any that an order of spins or orbitals brings, so the crystal may be unstable against one.", "The hull is built from a list of measured and predicted phases of these elements, in the same method. Most of those were relaxed by a learned potential and then loosely by DFT, which in a few left the potential's cell as it was.", "In our tests the cohesive energies of 22 transition metals missed by 0.4 eV per atom on average, and a compound carries its elements' errors in proportion.", "The states at the Fermi level are averaged over about 0.1 eV.", "A label such as Mn1 counts that element's sites, in the structure's order.", "The formation energy is relative to hcp Mg, antiferromagnetic δ-Mn (lower in r²SCAN than its usual form) and fcc Rh.", "Our list of phases has no other structure of this formula, so none was compared.", "r²SCAN can give a metal moments that are too large, or that the real one lacks, and can choose the wrong order.", "r²SCAN's large moments on Mn made several metals' volumes over 5% too large in our tests."], "structure": {"cell": {"a": 3.053, "b": 4.276, "c": 8.618}, "sites": [["Mg", "1a", 0, 0, 0], ["Mn", "1c", 0, 0, 0.5], ["Mn", "2r", 0, 0.5, 0.2507], ["Rh", "1f", 0.5, 0.5, 0], ["Rh", "1h", 0.5, 0.5, 0.5], ["Rh", "2s", 0.5, 0, 0.2537]], "relaxed_in": "r²SCAN", "before_relaxation": {"source": "a calculated one from the Alexandria database", "space_group": "Pmmm", "cell": {"a": 3.043, "b": 4.31, "c": 8.635}, "sites": [["Mg", "1a", 0, 0, 0], ["Mn", "1c", 0, 0, 0.5], ["Mn", "2r", 0, 0.5, 0.2482], ["Rh", "1f", 0.5, 0.5, 0], ["Rh", "1h", 0.5, 0.5, 0.5], ["Rh", "2s", 0.5, 0, 0.2583]]}}, "values": {"formation_energy_eV_per_atom": -0.447, "energy_above_hull_meV_per_atom": 0, "cohesive_energy_eV_per_atom": 4.59, "band_gap_eV": 0.0, "states_at_fermi_level_per_eV_per_atom": 0.73, "unenhanced_sommerfeld_coefficient_mJ_per_K2_per_mol_of_atoms": 1.73, "density_g_per_cm3": 8.87, "volume_Å3_per_atom": 14.06, "magnetic_order": "antiferromagnetic", "kind_of_order_is_decided_in_this_method": true, "net_moment_μB_per_formula_unit": 0.0, "dimensions_of_bonding": 3, "is_polar": false, "nearest_neighbours_Å": {"Mn–Rh": 2.61, "Mg–Rh": 2.63}, "neighbours": {"Mg": "8 Rh (4 at 2.63 and 4 at 2.67 Å), 4 Mn at 3.04 Å and 2 Mg at 3.05 Å", "Mn1": "8 Rh (4 at 2.61 and 4 at 2.63 Å) and 6 Mn (4 at 3.03 and 2 at 3.05 Å)", "Mn2": "8 Rh (4 at 2.63, 2 at 2.64 and 2 at 2.65 Å), 4 Mn (2 at 3.03 and 2 at 3.05 Å) and 2 Mg at 3.04 Å", "Rh1": "4 Mg at 2.63 Å, 4 Mn at 2.65 Å and 6 Rh (2 at 3.05 and 4 at 3.06 Å)", "Rh2": "8 Mn (4 at 2.63 and 4 at 2.64 Å) and 6 Rh (4 at 3.01 and 2 at 3.05 Å)", "Rh3": "6 Mn (2 at 2.61 and 4 at 2.63 Å), 2 Mg at 2.67 Å and 6 Rh (2 at 3.01, 2 at 3.05 and 2 at 3.06 Å)"}, "lowest_mixture_of_other_formulas": [{"formula": "MnRh", "space_group": "Pm-3m", "share_of_atoms": 0.5, "formation_energy_eV_per_atom": -0.42, "structure_is_from": "the Materials Project"}, {"formula": "MgMnRh2", "space_group": "Fm-3m", "share_of_atoms": 0.5, "formation_energy_eV_per_atom": -0.469, "structure_is_from": "the Materials Project"}], "energy_above_that_mixture_meV_per_atom": -3}, "notes_on_the_results": {"notes": ["The relaxed crystal is itself among the listed phases, one built by analogy with a form of MgRh₄Ga₃."]}, "run_times": {"relaxation_and_ground_state": ["The learned potential PET-OMat, first guess at the structure, which DFT may not use (8 atoms): 13 s on 4 vCPUs (AMD EPYC).", "r²SCAN single point, 9 runs (8 atoms, spin-polarised): from 11 s (80 k-points) to 26 s (420 k-points, light settings) on 4 vCPUs (AMD EPYC), summing to 3.0 min.", "r²SCAN single point, 16 runs (spin-polarised): from 12 s (16 atoms, 224 k-points, light settings) to 37 s (16 atoms, 396 k-points) on 16 vCPUs (AMD EPYC), summing to 4.9 min.", "r²SCAN relaxation, 5 runs (spin-polarised): from 12 s (8 atoms, 792 k-points, 4 steps) to 41 s (16 atoms, 396 k-points, 4 steps) on 16 vCPUs (AMD EPYC), summing to 2.0 min.", "r²SCAN single point with band energies (16 atoms, 396 k-points, bands at 210 k-points, spin-polarised): 69 s on 16 vCPUs (AMD EPYC).", "Together these used 2.3 vCPU-hours."]}}